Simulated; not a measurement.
{"formula": "WPt12Sn3", "space_group": "P4/mmm", "property": "Mössbauer parameters", "of": {"nucleus": "119Sn"}, "method": {"name": "r²SCAN", "program": "dft", "known_error": "In our tests its isomer shifts missed 27 measured ones by 0.12 mm/s on average, and its splittings were typically a quarter off, and too large for tin(II)."}, "notes": ["The parameters are for atoms at rest. Velocities are for the γ ray of 23.87 keV. The splitting has the sign of eQVzz, for the excited level's tabulated quadrupole moment Q of −132 mb (Stone, IAEA, INDC(NDS)-0833, 2021). A site's number counts its element's sites in the structure's order.", "The hyperfine field rests on the calculated magnetic order, leaves out its orbital and dipolar parts, and isn't given as a value. At Sb in Pd₂MnSb it was 15% too large (Phys. Rev. C 13, OSTI 7362589).", "The isomer shift is against CaSnO₃ or SnO₂, from the density at the nucleus by a straight line that is fitted to the measured shifts of 27 sites. How well it ranks similar crystals hasn't been tested.", "Spin–orbit coupling is left out, which can move the gradients at and beside W, Pt and Sn. In our tests it moved some heavy elements' by next to nothing, and Bi's in Bi₂Se₃ by over half.", "The gradients are those of the magnetic state, whose order, uneven filling of the orbitals or slight distortion can give a site a gradient or an asymmetry that the structure's symmetry forbids.", "The remaining notes are on the crystal's structure and ground state.", "r²SCAN can give a metal moments that are too large, or that the real one lacks, and can choose the wrong order."], "caution": "The crystal's structure or ground state is in some doubt; see the notes after the results.", "structure": {"cell": {"a": 3.996, "c": 16.133}, "sites": [["W", "1a", 0, 0, 0], ["Pt", "1c", 0.5, 0.5, 0], ["Pt", "1d", 0.5, 0.5, 0.5], ["Pt", "2h", 0.5, 0.5, 0.2449], ["Pt", "4i", 0, 0.5, 0.1173], ["Pt", "4i", 0, 0.5, 0.3735], ["Sn", "1b", 0, 0, 0.5], ["Sn", "2g", 0, 0, 0.251]], "relaxed_in": "r²SCAN", "starting_structure": "a calculated one from the Alexandria database"}, "values": {"sites": {"Sn1": {"isomer_shift_mm_per_s": 1.36, "quadrupole_splitting_mm_per_s": -0.04, "Vzz_1e21_V_per_m2": 0.48, "asymmetry": 0, "Vzz_axis": "along c", "contact_hyperfine_field_T": null}, "Sn2": {"isomer_shift_mm_per_s": 1.37, "quadrupole_splitting_mm_per_s": -0.13, "Vzz_1e21_V_per_m2": 1.57, "asymmetry": 0, "Vzz_axis": "along c", "contact_hyperfine_field_T": null}}, "mean_isomer_shift_mm_per_s": 1.37}, "ground_state": {"method": "r²SCAN", "program": "dft", "energy_above_hull_meV_per_atom": 50, "magnetic_order": "ferromagnetic", "kind_of_order_is_decided_in_this_method": false}, "notes_on_the_results": {"notes": ["At Sn1, a coarser mesh of k-points changes the quadrupole splitting by 0.01 mm/s.", "At Sn1 the calculation gives a contact hyperfine field of −0.6 T, counted as positive along the crystal's net spin moment.", "At Sn2 the calculation gives a contact hyperfine field of +5.0 T, counted as positive along the crystal's net spin moment.", "By Löwdin's projections, Sn1's valence shell holds 1.43 s and 2.59 p electrons, of which the p orbital along the axis of Vzz holds 0.87 electrons, and the two across it 0.86 each on average; Sn2's valence shell holds 1.43 s and 2.65 p electrons, of which the p orbital along the axis of Vzz holds 0.89 electrons, and the two across it 0.88 each on average. These counts move charge from anions to cations, so they compare only between sites with like neighbours, and to about 0.03 electron. In our tests an imbalance of under 0.2 electron followed the gradient poorly. In a few test crystals an s electron was worth about +3.6 mm/s of shift, and a p electron −0.4.", "The remaining notes are on the crystal's structure and ground state.", "The magnetic order is undecided, since the lowest states are too close to rank with confidence.", "The ground state leaves out spin–orbit coupling, which is strong on W, and can change or remove the moments, and with them the order and any gap.", "A further run with spin–orbit coupling ended with markedly other moments than the ground state's, which may or may not be the coupling's doing."]}, "run_times": {"this_property": ["r²SCAN single point with electric field gradients, 2 runs (16 atoms, spin-polarised): 69 s (324 k-points) and 2.1 min (726 k-points) on 16 vCPUs (Intel Xeon).", "r²SCAN single point (16 atoms, 1,152 k-points, spin-polarised): 3.3 min on 16 vCPUs (Intel Xeon).", "Together these used 1.7 vCPU-hours."]}}